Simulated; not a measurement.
{"formula": "CaFe4(PO4)4", "space_group": "P1", "property": "band gap", "method": {"name": "HSE06, without phonons or spin–orbit coupling", "program": "dft", "known_error": "In our tests on 44 magnetic insulators of 3d metals, HSE06 missed the measured gap, mostly an edge of absorption, by 0.7 eV on average, and was usually too wide."}, "notes": ["Coordinates of k are in the reciprocal axes of the conventional cell.", "The remaining notes are on the crystal's structure and ground state.", "r²SCAN+U can choose the wrong magnetic order, or give one to a crystal that really has none."], "caution": "The crystal's structure or ground state is in some doubt; see the notes after the results.", "structure": {"cell": {"a": 5.371, "b": 8.454, "c": 8.719, "alpha": 93.58, "beta": 93.69, "gamma": 102.96}, "sites": [["Ca", "1a", -0.0028, -0.0014, -0.0012], ["Fe", "1a", 0.2941, 0.6834, 0.0133], ["Fe", "1a", 0.3868, 0.2424, 0.497], ["Fe", "1a", 0.7109, 0.3216, 0.0139], ["Fe", "1a", 0.7504, 0.7916, 0.5145], ["P", "1a", 0.1968, 0.3246, 0.1717], ["P", "1a", 0.2509, 0.8535, 0.3388], ["P", "1a", 0.7429, 0.6702, 0.8386], ["P", "1a", 0.8866, 0.18, 0.6745], ["O", "1a", 0.031, 0.7497, 0.8577], ["O", "1a", 0.1701, 0.2553, 0.6548], ["O", "1a", 0.1763, 0.8473, 0.1658], ["O", "1a", 0.1625, 0.4778, 0.0969], ["O", "1a", 0.3031, 0.0296, 0.4086], ["O", "1a", 0.3275, 0.3697, 0.336], ["O", "1a", 0.3538, 0.2271, 0.0761], ["O", "1a", 0.4916, 0.7844, 0.3579], ["O", "1a", 0.7208, 0.2765, 0.5876], ["O", "1a", 0.6133, 0.7931, 0.9272], ["O", "1a", 0.6461, 0.6501, 0.6661], ["O", "1a", 0.666, 0.508, 0.9074], ["O", "1a", 0.8235, 1.0008, 0.6101], ["O", "1a", 0.8449, 0.1817, 0.846], ["O", "1a", 0.9245, 0.213, 0.1683], ["O", "1a", 1.0344, 0.7493, 0.4205]], "relaxed_in": "r²SCAN+U (U = 2.5 eV on Fe)", "starting_structure": "a calculated one from the Materials Project"}, "values": {"band_gap_eV": 1.84, "gap_type": "direct", "valence_top_at": "zone-boundary point k = (−0.5, 0.5, 0.5)", "conduction_bottom_at": "zone-boundary point k = (−0.5, 0.5, 0.5)", "least_direct_gap_eV": 1.84, "sizes_of_the_largest_moments_within_atomic_spheres_μB": {"Fe": 3.89, "O": 0.12}}, "ground_state": {"method": "r²SCAN+U", "program": "dft", "energy_above_hull_meV_per_atom": 74, "band_gap_eV": 1.21, "magnetic_order": "ferrimagnetic"}, "notes_on_the_results": {"notes": ["Both edges belong to the spin of the positive moments.", "The valence bands are as high at the zone-boundary point k = (0, 0, 0.5), to within 0.01 eV.", "The remaining notes are on the crystal's structure and ground state.", "The crystal's relaxation moved far from the starting structure.", "Its opposed Fe moments are equal, as in an antiferromagnet, and it counts as ferrimagnetic only because no symmetry relates their sites."]}, "run_times": {"this_property": ["HSE06 single point with band energies (25 atoms, 20 k-points, bands at 6 k-points, spin-polarised): 93 s on 16 vCPUs (AMD EPYC)."]}}